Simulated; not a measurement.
{"formula": "Ba3SrSn4O12", "space_group": "Pmmm", "property": "refractive index and optical absorption", "method": {"name": "r²SCAN by independent particles, moved to HSE06's gap, without excitons, local fields, phonons or spin–orbit coupling", "program": "dft", "known_error": "In our tests on 54 crystals with direct gaps over 1.2 eV, it missed the refractive index measured below the gap by 3% on average, while Abbe numbers were about a quarter too high, and absorption near the edge was often only half the measured."}, "notes": ["The onsets share the error of HSE06's gap. In our tests on 31 oxides and halides of Zn, Cd, Ga, In, Ge, Sn or Sb, HSE06's gap was nearly always narrower than the measured one, by 0.55 eV on average.", "The remaining notes are on the crystal's structure and ground state.", "The gap of an oxide of Zn, Cd, In or tetravalent Sn in r²SCAN is often half the real one."], "structure": {"cell": {"a": 4.112, "b": 5.82, "c": 11.631}, "sites": [["Ba", "1a", 0, 0, 0], ["Ba", "2r", 0, 0.5, 0.2518], ["Sr", "1c", 0, 0, 0.5], ["Sn", "1f", 0.5, 0.5, 0], ["Sn", "1h", 0.5, 0.5, 0.5], ["Sn", "2s", 0.5, 0, 0.2521], ["O", "1e", 0, 0.5, 0], ["O", "1g", 0, 0.5, 0.5], ["O", "2q", 0, 0, 0.2552], ["O", "4v", 0.5, 0.2458, 0.378], ["O", "4v", 0.5, 0.2498, 0.1258]], "relaxed_in": "r²SCAN", "starting_structure": "a calculated one from the Materials Project"}, "values": {"refractive_index_at_long_wavelengths": 1.97, "electronic_permittivity": 3.89, "refractive_index_at_589_nm": 2.02, "birefringence_at_long_wavelengths": 0.001, "birefringence_at_589_nm": 0.001, "abbe_number": null, "onset_of_direct_absorption_at_1_per_μm_eV": 3.25, "onset_above_band_gap_eV": 0.6, "onset_of_direct_absorption_at_10_per_μm_eV": 5.47, "direct_absorption_at_589_nm_per_μm": 0, "efficiency_of_an_ideal_solar_cell_0.5_μm_thick_by_direct_absorption_percent": 2.1}, "ground_state": {"method": "r²SCAN", "program": "dft", "energy_above_hull_meV_per_atom": 10, "magnetic_order": "none"}, "notes_on_the_results": {"notes": ["Every transition is moved up by 0.95 eV, which makes the least direct gap 2.71 eV, as in HSE06. The band gap in HSE06 is 2.65 eV, and without phonons nothing is absorbed between the two.", "The transition across r²SCAN's least direct gap, at Γ, is forbidden or nearly so: its Kane energy 2|p|²/m is under 0.01 eV. The first transition at that point whose mean Kane energy is 1 eV or more lies 0.52 eV higher.", "Direct absorption that is under 1 per μm, but can still matter in a thick piece, begins at the least direct gap of 2.71 eV.", "The polarisations' onsets lie close together: their spread, from where one reaches 1 per μm to where all do, is 0.01 eV.", "Up to 10 eV, the mean ε₂, smoothed, has a peak of 5.6 at 9.0 eV.", "The mean index rises by 0.0394 from 656 to 486 nm, for an Abbe number of 25.9, which doesn't count, since the crystal absorbs at or near those wavelengths.", "Sunlight (AM1.5G) offers 4.5 mA/cm² above the band gap of 2.65 eV, of which a film 500 nm thick on a mirror, with no reflection at its front, absorbs 1.0 by direct transitions. With only the radiative loss of a perfect absorber with that gap, a film's efficiency would be 2.1%."]}, "run_times": {"this_property": ["HSE06 single point with band energies (20 atoms, 32 k-points, bands at 4 k-points): 28 s on 16 vCPUs (AMD EPYC).", "r²SCAN single point with independent-particle optics, 2 runs (20 atoms, 64 k-points): 32 s (1 k-point for the optics, 49 empty bands) and 16 min (80 empty bands) on 4 vCPUs (AMD EPYC).", "Together these used 73 vCPU-minutes."]}}